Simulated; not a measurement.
{"formula": "La5Si3P", "space_group": "P6_3/mcm", "property": "optical response and colour of a metal", "method": {"name": "r²SCAN", "program": "dft", "known_error": "In our tests on 21 metals, its reflectance near 633 nm missed the measured one by 4 percentage points in the median, but by 19 to 28 in copper, TiN and AuAl₂, and in an earlier test by 38 in VN."}, "notes": ["The spectrum is that of independent particles, without local fields or spin–orbit coupling. The free electrons' damping isn't calculated, but taken as 0.1 eV. The transitions between bands are smeared by 0.1 eV, and their lifetimes, which would smooth peaks and dips, are left out.", "A reflectance is a flat surface's at normal incidence, and the colour is that of its mirror reflection in daylight. They and ε are means over polarisations. The film is free-standing and has that mean ε, and the sunlight is AM1.5G. The sphere is far smaller than the wavelength, and a value for a range is a mean over photon energy. The dip is the lowest clear local minimum from 390 to 750 nm, and its place is only rough.", "r²SCAN misplaces the f levels of La, so the transitions from or to them are unreliable."], "caution": "Some of these results are doubtful; see the notes after them.", "structure": {"cell": {"a": 9.097, "c": 7.276}, "sites": [["La", "4d", "1/3", "2/3", 0], ["La", "6g", 0.2464, 0, 0.25], ["Si", "6g", 0.5966, 0, 0.25], ["P", "2b", 0, 0, 0]], "relaxed_in": "r²SCAN", "starting_structure": "a guess, made by putting other elements into another crystal's structure, and relaxing or resizing it with learned potentials"}, "values": {"unscreened_plasma_energy_of_free_electrons_eV": null, "polarisation_of_plasmon_and_onset": "none, as they are those of the mean ε", "lowest_plasmon_eV": null, "interband_onset_eV": null, "reflectance_percent": {"450 nm": 44, "550 nm": 46, "633 nm": 43, "650 nm": 43}, "permittivity_at_633_nm": {"ε1": 10, "ε2": 15}, "dip_in_reflectance": {"wavelength_nm": 740, "reflectance_percent": 40}, "interband_ε2": {"0.5 eV": 24, "0.75 eV": 27, "1 eV": 26, "1.25 eV": 21, "1.5 eV": 14, "2 eV": 15, "3 eV": 13, "5 eV": 9.9}, "colour_CIELAB": {"L*": 73, "a*": -2, "b*": 1, "C*": 2}, "sunlight_absorbed_by_an_opaque_piece_percent": 54, "daylight_through_a_10_nm_film_percent": 27, "width_of_hyperbolic_range_eV": 0.0, "absorption_of_a_small_sphere_in_water_um2_per_um3": {"400 to 700 nm": 14, "700 to 1350 nm": 5.8}, "mean_interband_ε2_from_800_to_2500_nm": 23}, "ground_state": {"method": "r²SCAN", "program": "dft", "energy_above_hull_meV_per_atom": 98, "magnetic_order": "none"}, "notes_on_the_results": {"notes": ["In this method it is a semimetal, whose few free carriers depend on how the Fermi level is smeared. Their plasma energy comes out about 0.6 eV (0.5 across c and 0.8 along c), which is too rough to count as a value, and the plasmon gets none either.", "Up to 8 eV, the mean ε₂ of the transitions between bands has local peaks of 27 at 0.8 eV, 17 at 2.2 eV and 11 at 4.8 eV. It is already over 1 at 0.3 eV, the lowest energy that is looked at, so no onset is given.", "The absorption of a small sphere of it in water has no strong, clear peak between 0.5 and 5 eV, but rises to 55 μm² per μm³ by 5 eV. The sphere's plasmon needs ε₁ near −3.5 and a small ε₂.", "From 3.42 eV to 3.87 eV, ε₁ is negative for one polarisation and positive for another, and that is the widest of several such stretches. But to count as hyperbolic it has to be larger in size than ε₂ in both, and no such range is 0.05 eV wide. Within that stretch it comes nearest at 3.76 eV, where ε is 1.3 + 7.7i across c and −1.5 + 8.8i along c.", "The remaining notes are on the crystal's structure and ground state.", "The ground state's bands, in r²SCAN, touch or overlap only slightly, and that functional can close a real gap."]}, "run_times": {"this_property": ["r²SCAN single point with independent-particle optics (18 atoms, 150 k-points, 333 bands, k·p interpolation between the k-points): 3.1 min on 4 vCPUs (AMD EPYC)."]}}